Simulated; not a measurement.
{"film": "amorphous In–Ga–Zn oxide (In:Ga:Zn = 1:4:1)", "defect": "one added Cl", "series": "Added Cl atoms in amorphous In–Ga–Zn oxide (In:Ga:Zn = 1:4:1), from site to site", "method": "Plane-wave PAW DFT in our DFT code, at the one k-point (¼, ¼, ¼) and at the film's own fixed lattice. r²SCAN found the structures, with the middle of a smooth cutoff at 330 eV in the searches and then at 540 eV. HSE06, DD-PBE0 and HISS are single points at those structures, at 510 eV. DD-PBE0 has 1/ε∞ = 0.294 of exact exchange, by the film's calculated ε∞, and HISS is a double range-separated hybrid. An even number of electrons was relaxed without spin, and then tested for a lower magnetic state in r²SCAN, but not in the hybrids. \"HSE06, relaxed\" is no single point, but has each structure converged again in HSE06. At each charge DFT relaxed starting structures about the site. Where a first round of those gave a form of the wanted sort, with an even number of electrons, a learned potential proposed more. The lowest form of that sort was taken, which needn't be the lowest in the cell. Where hops were searched, it then settled, step by step, into any lower minimum that it reaches with its charge kept, either over less than 0.2 eV or, if that minimum is no hop away, by a way no higher than its lowest hop. The film wasn't annealed about it. Only the ion Cl⁻ was searched, between the film's atoms or in the place of an O that it pushes out. The first starts lay within about 3.5 Å of the chosen O, and were followed wherever they relaxed to. A formation energy has the Fermi level at the same method's conduction edge, counts Cl from ½Cl₂ at rest, and has Kumagai and Oba's correction for a charge's images. The edges are from a 2×2×2 mesh through Γ. Electrons that spread over more than a quarter of the atoms are the band's, and give no value. Atoms' charges and spins, lengths and harmonic wavenumbers are r²SCAN's, the last with all but the defect's own atoms held. A free energy adds the ideal gases, those atoms' modes and an O₂'s spin states, less the chosen O's three modes for each O of the film that those atoms include or replace, and no other change in the film's vibrations or edges. To see whether the glass itself had relaxed, each of r²SCAN's forms was undone and relaxed, which can miss a gain. A form one hop away wasn't, and may include one. It's the end of a hop that was recorded, and others may end lower. In, Ga and Zn count as bonded to O, F or N within 2.65, 2.35 and 2.5 Å, and to Cl within 0.35 more. Two anions are bonded within 2.1 Å, or 2.3 with Cl. A metal's count of O leaves out an added O₂. Its bond to O is broken or made if it passes that length by 0.15 Å on both sides. Coordinates are in Å from the middle of the defect's anions, or from the O that has most of a lone hole, as are a form's distances to the chosen site and to other forms. The film's change leaves out any atom that is added or taken out, with its bonds.", "film's_making": "The film is modelled by 8 cubic, periodic and stoichiometric cells of 174 atoms, with no surface and no hydrogen of their own. A learned potential cooled each from a melt, at 10 K/ps from 1,900 to 700 K, at no pressure. r²SCAN relaxed the cells to zero pressure, though a cube keeps a shear stress of about 1 GPa, and aged them: it put a vacancy (neutral, and +2) or a proton at each O, or a hydride beside each metal atom, relaxed, undid that and relaxed again, and kept any form that was over 0.04 eV lower with no O–O or metal–metal bond. A wider search can still find lower ones. A sputtered or ALD film isn't made so, and its structure may differ.", "known_errors": "At 30 sites of ten such defects in three compositions, r²SCAN's search was repeated with up to twice the starts and other random shakes. Of their 55 forms, 51 kept their energy within 0.05 eV. The other four differed by 0.3 to 0.5 eV (20 to 35% of r²SCAN's mean gap), two each way, so a search can miss a lower form. In cells four times as large, relaxed again in r²SCAN at the lower cutoff and with no new search, 55 formation energies moved by 0.13 eV, and 39 levels by 0.12 (root mean squares; both about 9% of that gap). Those of charged added O, of two holes and of two trapped electrons moved by up to 0.5. At the same structures, 16 r²SCAN levels differed in VASP by 0.04 eV, and 47 formation energies by 0.08 (root mean squares; 3 and 6% of that gap).", "lab_check": "No energy or level of this defect in an amorphous film was compared with a measurement, so those and their trends with composition are unchecked. In crystals, the enthalpies of making ZnCl₂, GaCl₃ and InCl₃ from their metals' oxides and Cl₂, with O₂ given off, were compared with measured ones, at 298 K and with r²SCAN's harmonic modes. HSE06's were 0.06 eV off for each Cl (a root mean square; 25% of these small enthalpies), within our bar of 0.2 eV, r²SCAN's 28%, DD-PBE0's 24% and HISS's 9%. HSE06's changes between metals were off by 12% of the measured changes, within our bar of 50%. None has dispersion, which would lower these open crystals, so errors may cancel there. HSE06's gap of amorphous InGaZnO₄ is 21% under measured ones, and DD-PBE0's and HISS's are 8 to 9% over.", "cell": {"atoms": "In12 Ga48 Zn12 O102", "side_Å": 13.08, "film's_density_g/cm³": 5.53}, "site": "cell 6, site 131, an O that was chosen at random, apart from its cell's others", "cell's_gap_eV": {"r²SCAN": 1.68, "HSE06": 2.82, "DD-PBE0": 3.96, "HISS": 3.75, "HSE06, relaxed": 2.9}, "calculated_static_permittivity_in_the_correction": 11.9, "charges": [{"charge": "−1", "starting_structures": "63", "it_is": "a chloride ion", "its_anions": [{"atom": "Cl", "its_metals_(and_how_many_O_each_has)": "Ga at 2.32 Å (4 O), In at 2.61 Å (5 O)", "Bader_charge_e": -0.66}], "from_the_chosen_site_Å": 4.92, "film's_change": {"furthest_move": "O by 3.87 Å", "move_over_0.5_Å": "3 O, 1 In and 1 Ga", "bonds_broken": "3 In–O and 3 Ga–O", "bonds_made": "3 In–O and 4 Ga–O"}, "atoms_within_3.5_Å_xyz": "Cl 0.00 0.00 0.00; Ga -0.50 2.15 -0.71; In -1.15 -1.79 -1.51; O 1.55 -2.34 0.60; O 1.00 2.86 0.38; In 2.94 -0.91 0.14; O 0.45 2.15 -2.29; O -2.86 -1.39 -0.30; O -1.47 2.71 0.84; O -1.34 -0.25 -2.92; O 2.79 0.54 1.60; O -2.44 -0.31 2.45; O -1.00 -3.35 0.00; O -2.20 2.18 -1.61", "its_own_atoms'_wavenumbers_cm⁻¹": [273, 213, 121], "formation_energy_eV": {"r²SCAN": -1.81, "HSE06": -1.7, "DD-PBE0": -2.26, "HISS": -2.27, "HSE06, relaxed": -1.73}, "of_which_the_images'_correction_in_r²SCAN_eV": 0.07, "to_add_for_a_free_energy_eV": {"against": "1 bar of Cl₂", "100 °C": 0.34}}], "notes": ["At charge −1, the film doesn't go back once the defect is undone, but in r²SCAN stays 0.10 eV over where it began."], "note_on_the_runs": "A run of rough relaxations has up to four, with the time of all and the steps of the longest.", "run_times": ["rough r²SCAN relaxations of a search, in our DFT code, 20 runs (174 to 175 atoms): 77 to 1,078 s each on 4 vCPUs (AMD EPYC, Intel Xeon).", "relaxations with a learned potential, and not DFT (175 atoms): 7 s on one shared H100.", "r²SCAN relaxation and single point, in our DFT code, 3 runs (174 to 175 atoms): 173 to 720 s each on 8 vCPUs (AMD EPYC, Intel Xeon).", "single points in HSE06, DD-PBE0, HISS, with the search for lower states, in our DFT code (175 atoms): 58 s on one H100.", "HSE06 relaxation and single point, in our DFT code (175 atoms): 25 s on one H100.", "r²SCAN force constants by finite differences, in our DFT code, 2 runs (174 to 175 atoms): 220 to 273 s each on 8 vCPUs (AMD EPYC, Intel Xeon).", "the molecule Cl₂ in each method, with its modes, in our DFT code (2 atoms): 507 s on 8 vCPUs (Intel Xeon).", "single points in HSE06, DD-PBE0, HISS, with the search for lower states, in our DFT code (174 atoms): 970 s on 16 vCPUs (AMD EPYC).", "HSE06 relaxation and single point, in our DFT code (174 atoms): 1,206 s on 16 vCPUs (Intel Xeon).", "single points in r²SCAN, HSE06, DD-PBE0, HISS, with the search for lower states, in our DFT code (174 atoms): 3,591 s on 32 vCPUs (AMD EPYC).", "single points in HSE06, with the search for lower states, in our DFT code (174 atoms): 40 s on one H100."]}